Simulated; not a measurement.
{"formula": "KPaNb2O8", "space_group": "P-3m1", "property": "orbital make-up of the electronic states", "method": {"name": "r²SCAN, with Löwdin's projections of the states", "program": "our DFT code", "known_error": "In our tests on 61 crystals, our DFT code and VASP agreed within 0.05 eV on a centre and 1 point on a share nine times in ten, but another choice of orbitals often changes a share by 10 to 60% of itself, and typically moves a centre by 0.1 eV, or by 0.3 for an early metal's d and 0.7 for a metal's p."}, "notes": ["Our DFT code projects the states on free atoms' orbitals, made orthogonal by Löwdin's method, and our own script averages over energy, so counts and shares are approximate.", "A shell's centre is the mean energy of the middle 80% of its filled states, over all its element's atoms, and its marks are the means around their 10% and 90% points. Its count includes its share of the bonds, so a formally empty shell has one too.", "What a shell has below the lowest energy that is counted, as in the 2s bands of N, O and F, is left out, so its count can be short.", "Energies are from the valence-band top, and states are counted down to −12 eV, or −17 for K 3p. A shell may have gaps between its marks, so its centre is a mean and needn't be a level. Weight in a distant band can pull a mark far out, and the centre too.", "In reality the 5f states of Pa are much changed by spin–orbit coupling and by correlation, which are left out, so their figures are only a rough guide.", "The shares of the highest filled and the lowest empty state are means over any states that are degenerate with them. Those within 0.3 eV can differ, since a flatter band nearby can outweigh that state.", "The rest of the states lies in shells that aren't named, such as most elements' outer s, or in no orbital, as between the atoms. Most metals' empty p shells aren't projected on, so their neighbours' counts and shares take in part of that weight.", "The d shell of Pa is wide enough to take in part of the neighbours' states, so its weight in the filled states can be too high.", "The remaining notes are on the crystal's structure and ground state.", "Few compounds of Pa have been made, so a missing competing phase is likelier than usual.", "Where empty 5f levels set the gap, that in r²SCAN can be far narrower than a hybrid functional's, and we haven't tested it against measurement.", "With spin–orbit coupling a gap in r²SCAN is usually too narrow, so it needn't be nearer the real one than the gap without."], "structure": {"cell": {"a": 6.047, "c": 7.315}, "sites": [["K", "1a", 0, 0, 0], ["Pa", "1b", 0, 0, 0.5], ["Nb", "2d", "1/3", "2/3", 0.2327], ["O", "2d", "1/3", "2/3", -0.006], ["O", "6i", 0.163, 0.837, 0.3179]], "relaxed_in": "r²SCAN", "starting_structure": "a calculated one from the Alexandria database"}, "values": {"filled_shells": {"K 3p": {"electrons_per_atom": 6.0, "centre_eV": -11.07, "lower_mark_eV": -11.1, "upper_mark_eV": -11.0}, "Pa 6d": {"electrons_per_atom": 1.6, "centre_eV": -2.85, "lower_mark_eV": -3.9, "upper_mark_eV": -1.2}, "Pa 5f": {"electrons_per_atom": 1.5, "centre_eV": -1.79, "lower_mark_eV": -2.7, "upper_mark_eV": -0.7}, "Nb 4d": {"electrons_per_atom": 2.6, "centre_eV": -2.56, "lower_mark_eV": -3.8, "upper_mark_eV": -1.2}, "O 2p": {"electrons_per_atom": 4.7, "centre_eV": -1.58, "lower_mark_eV": -3.4, "upper_mark_eV": -0.3}}, "shares_within_0.3_eV_of_the_valence_band_top_percent": {"O 2p": 94, "Nb 4d": 2, "Pa 5f": 1, "the rest": 2}, "shares_within_0.3_eV_of_the_conduction_band_bottom_percent": {"Pa 5f": 94, "Nb 4d": 4, "O 2p": 1, "the rest": 1}, "shares_of_the_highest_filled_state_percent": {"O 2p": 97, "Nb 4d": 1, "the rest": 1}, "shares_of_the_lowest_empty_state_percent": {"Pa 5f": 99}}, "ground_state": {"method": "r²SCAN", "program": "our DFT code", "energy_above_hull_meV_per_atom": 122, "magnetic_order": "none"}, "notes_on_the_results": {"notes": ["The highest energy at which K 3p holds most of the states is −11.04 eV, and the next band begins 7.05 eV above that."]}, "run_times": {"this_property": ["Our DFT code, r²SCAN single point with density of states (12 atoms, 100 k-points, 968-point k-mesh for the density of states): 15 s on 16 vCPUs (Intel Xeon)."]}}